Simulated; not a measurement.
{"formula": "BaMgPt", "space_group": "P4/nmm", "property": "optical response and colour of a metal", "method": {"name": "r²SCAN", "program": "dft", "known_error": "In our tests on 21 metals, its reflectance near 633 nm missed the measured one by 4 percentage points in the median, but by 19 to 28 in copper, TiN and AuAl₂, and in an earlier test by 38 in VN."}, "notes": ["The spectrum is that of independent particles, without local fields or spin–orbit coupling. The free electrons' damping isn't calculated, but taken as 0.1 eV. The transitions between bands are smeared by 0.1 eV, and their lifetimes, which would smooth peaks and dips, are left out.", "A reflectance is a flat surface's at normal incidence, and the colour is that of its mirror reflection in daylight. They and ε are means over polarisations. The film is free-standing and has that mean ε, and the sunlight is AM1.5G. The sphere is far smaller than the wavelength, and a value for a range is a mean over photon energy. The dip is the lowest clear local minimum from 390 to 750 nm, and its place is only rough.", "The lowest plasmon is taken as the first energy at which ε₁ rises through zero with an ε₂ under 2, or under 5 if that zero is sharp. The strongest peak of energy loss can lie far higher."], "values": {"unscreened_plasma_energy_of_free_electrons_eV": 3.19, "least_unscreened_plasma_energy_over_polarisations_eV": 2.41, "polarisation_of_plasmon_and_onset": "across c", "lowest_plasmon_eV": 6.96, "interband_onset_eV": null, "reflectance_percent": {"450 nm": 40, "550 nm": 46, "633 nm": 57, "650 nm": 58}, "permittivity_at_633_nm": {"ε1": -5.4, "ε2": 12}, "dip_in_reflectance": {"wavelength_nm": 460, "reflectance_percent": 39}, "interband_ε2": {"0.5 eV": 33, "0.75 eV": 31, "1 eV": 43, "1.25 eV": 33, "1.5 eV": 19, "2 eV": 11, "3 eV": 12, "5 eV": 3.4}, "plasmonic_quality_−ε1/ε2_at_633_nm": 0.46, "colour_CIELAB": {"L*": 75, "a*": 7, "b*": 7, "C*": 10}, "sunlight_absorbed_by_an_opaque_piece_percent": 43, "daylight_through_a_10_nm_film_percent": 41, "width_of_hyperbolic_range_eV": 0.0, "absorption_of_a_small_sphere_in_water_um2_per_um3": {"400 to 700 nm": 23, "700 to 1350 nm": 5.8}, "mean_interband_ε2_from_800_to_2500_nm": 32}, "structure": {"origin_choice": 2, "cell": {"a": 4.417, "c": 8.36}, "sites": [["Ba", "2c", 0.25, 0.25, 0.337], ["Mg", "2a", 0.75, 0.25, 0], ["Pt", "2c", 0.25, 0.25, 0.8069]], "relaxed_in": "r²SCAN", "starting_structure": "a calculated one from the Open Quantum Materials Database"}, "ground_state": {"method": "r²SCAN", "program": "dft", "energy_above_hull_meV_per_atom": 0, "magnetic_order": "none"}, "notes_on_the_results": {"notes": ["The free electrons' plasma energy is 3.19 eV (3.5 across c and 2.4 along c). The plasmon is given for light polarised across c, where the crystal conducts best. That polarisation's ε₁ first rises through zero at 0.80 eV, but with an ε₂ of 36 that is too damped to count as a plasmon. The lowest zero that is sharp, or has little loss, is the plasmon at 6.96 eV. By axis, the lowest plasmons are: 6.96 eV (a zero at 0.80 eV is too damped) across c and 6.86 eV (a zero at 0.39 eV is too damped) along c.", "Up to 8 eV, the mean ε₂ of the transitions between bands has local peaks of 44 at 1.0 eV, 12 at 3.0 eV and 7.7 at 4.0 eV. For light polarised across c, the ε₂ of the transitions between bands is already over 1 at 0.3 eV, the lowest energy that is looked at, so no onset is given. A clear window, in which it stays under 1 just above the plasmon, is looked for only where the plasmon lies under 5 eV.", "Between 0.5 and 5 eV, a small sphere of it in water absorbs with its most prominent peak at 3.52 eV, where its cross-section for each volume is 59 μm² per μm³ and ε is −3.3 + 6.2i for the polarisation that absorbs most. By 5 eV that cross-section has risen further, to 151. The sphere's plasmon needs ε₁ near −3.5 and a small ε₂.", "From 0.39 eV to 0.79 eV, ε₁ is negative for one polarisation and positive for another, and that is the widest of several such stretches. But to count as hyperbolic it has to be larger in size than ε₂ in both, and no such range is 0.05 eV wide. Within that stretch it comes nearest at 0.48 eV, where ε is −28 + 53i across c and 12 + 22i along c."]}, "run_times": {"this_property": ["r²SCAN single point with independent-particle optics (6 atoms, 384 k-points, 66 empty bands): 8.4 min on 4 vCPUs (AMD EPYC)."]}}